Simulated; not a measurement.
{"formula": "NOCl", "space_group": "P2_1/c", "property": "relaxed structure and formation energy", "method": {"name": "r²SCAN+rVV10", "program": "dft", "known_error": "On crystals of molecules or chains in our tests, it missed measured formation enthalpies by 0.07 eV per atom and volumes by 3% on average. Its competing phases and elements may have used any of our builds. Put on one zero, their energies agreed within 0.13 meV per atom in nine of ten, but about one magnetic run in fifty ended in another state."}, "notes": ["DFT took every step of the relaxation. No distortion of lower symmetry was looked for, except any that an order of spins or orbitals brings, so the crystal may be unstable against one.", "The hull is built from a list of measured and predicted phases of these elements, in the same method. Most of those were relaxed by a learned potential and then loosely by DFT, which in a few left the potential's cell as it was.", "The cohesive energy is relative to free atoms, and not to free molecules.", "The formation energy is relative to N₂ molecules, Cl₂ molecules and O₂ molecules."], "caution": "Some of these results are doubtful; see the notes after them.", "structure": {"cell": {"a": 6.462, "b": 6.115, "c": 7.565, "beta": 132.81}, "sites": [["N", "4e", 0.2489, 0.1911, 0.3869], ["Cl", "4e", 0.3064, 0.6406, 0.7254], ["O", "4e", 0.2412, 0.1578, 0.8024]], "relaxed_in": "r²SCAN+rVV10", "before_relaxation": {"source": "a calculated one from the Materials Project", "space_group": "P2_1/c", "cell": {"a": 7.076, "b": 5.757, "c": 7.89, "beta": 120.3}, "sites": [["N", "4e", 0.2241, 0.127, 0.3808], ["Cl", "4e", 0.2799, 0.6258, 0.7228], ["O", "4e", 0.262, 0.1858, 0.8576]]}}, "values": {"formation_energy_eV_per_atom": -0.072, "energy_above_hull_meV_per_atom": 121, "cohesive_energy_eV_per_atom": 3.06, "band_gap_eV": 1.83, "gap_is_direct": false, "least_direct_gap_eV": 1.86, "density_g_per_cm3": 1.98, "volume_Å3_per_atom": 18.27, "magnetic_order": "none", "dimensions_of_bonding": 0, "is_polar": false, "nearest_neighbours_Å": {"N–O": 1.11, "N–Cl": 2.35}, "neighbours": {"N": "1 O at 1.11 Å and 1 Cl at 2.35 Å (O–N–Cl 112°)", "Cl": "1 N at 2.35 Å", "O": "1 N at 1.11 Å"}, "lowest_mixture_of_other_formulas": [{"formula": "N2O4", "space_group": "Im-3", "share_of_atoms": 0.5, "formation_energy_eV_per_atom": -0.233, "structure_is_from": "the Materials Project"}, {"formula": "Cl2", "space_group": "Cmce", "share_of_atoms": 0.333, "formation_energy_eV_per_atom": -0.207, "structure_is_from": "the Materials Project"}, {"formula": "N2", "space_group": "P4_2/mnm", "share_of_atoms": 0.167, "formation_energy_eV_per_atom": -0.047, "structure_is_from": "the Materials Project"}], "energy_above_that_mixture_meV_per_atom": 121, "lower_form_from_a_second_start": {"space_group": "P2_1/m", "cell": {"a": 3.943, "b": 5.068, "c": 5.14, "beta": 94}, "sites": [["N", "2e", 0.2205, 0.25, 0.2105], ["Cl", "2e", 0.0107, 0.25, 0.7558], ["O", "2e", 0.5007, 0.25, 0.2317]]}}, "notes_on_the_results": {"notes": ["The crystal's relaxation moved far from the starting structure.", "The strongest bonds, judged by their lengths, form separate NOCl groups, and the shortest contact between those is N–Cl at 2.52 Å.", "Started from a learned potential's guess instead, DFT relaxes the crystal into another form, with space group P2_1/m and 17.08 Å³ per atom, which is 27 meV per atom lower.", "Neighbours in that form: N has 1 O at 1.10 Å and 1 Cl at 2.42 Å (O–N–Cl 112°). Cl has 1 N at 2.42 Å. O has 1 N at 1.10 Å.", "In that form the strongest bonds, judged by their lengths, form separate NOCl groups, and the shortest contact between those is N–Cl at 2.70 Å.", "The other values and the later notes are of the crystal, and not of that form.", "Another structure of this formula, one from the Materials Project in space group P2_1/m, lies 26 meV per atom below the crystal. That structure has a formation energy of −0.099 eV per atom and 17.1 Å³ per atom, and is listed with 12 atoms in its primitive cell. It is made of separate NOCl molecules with the same bonds as the crystal's. On its own mesh of k-points, that structure's gap is 2.0 eV in r²SCAN+rVV10.", "No moments survive from a start with parallel spins.", "The band gap is indirect, from a point near k = (0.36, 0, −0.23) to a point near k = (0.13, 0, −0.02). At their nearest, the two edges' k-points lie 0.22 Å⁻¹ apart. The least direct gap lies at a point near k = (0.2, 0, −0.09). Here k is in the reciprocal axes of the conventional cell.", "In our tests on crystals of molecules, so narrow a gap in r²SCAN+rVV10 was typically 25 to 40% narrower than HSE06's, which may itself be too narrow."]}, "run_times": {"relaxation_and_ground_state": ["The learned potential PET-MAD, first guess at the structure, which DFT may not use (12 atoms): 16 s on 4 vCPUs (Intel Xeon).", "r²SCAN+rVV10 single point, 2 runs (12 atoms, 36 k-points, spin-polarised): 11 to 12 s each on 4 vCPUs (AMD EPYC).", "r²SCAN+rVV10 relaxation, 5 runs (12 atoms): from 7 s (48 k-points, 6 steps) to 19 s (40 k-points, 13 steps) on 16 vCPUs (AMD EPYC), summing to 61 s.", "r²SCAN+rVV10 relaxation, 2 runs (12 atoms): 9 s (30 k-points, 2 steps) and 25 s (24 k-points, 13 steps) on 4 vCPUs (AMD EPYC).", "r²SCAN+rVV10 single point with band energies (12 atoms, 40 k-points, bands at 103 k-points): 8 s on 16 vCPUs (AMD EPYC).", "r²SCAN+rVV10 single point with band energies (12 atoms, 40 k-points, bands at 34 k-points): 12 s on 4 vCPUs (AMD EPYC).", "Together these used 24 vCPU-minutes."]}}